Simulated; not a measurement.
{"formula": "NbW3Mo6", "space_group": "P2_1/m", "property": "Bader charges", "method": {"name": "r²SCAN, with Bader's analysis of the density", "program": "our DFT code", "known_error": "In our tests on over 100 crystals, our DFT code's and VASP's mean charges of an element differed by 0.01 e in the median, and by about 0.3 e at most, in perchlorates, where our DFT code's match a calculation with all the electrons."}, "notes": ["Sites are numbered by element in the order of the structure's list, and are given only where an element's atoms differ by 0.05 e or more.", "A Bader charge is not an oxidation state: in a salt it's usually smaller, and in an alloy it also counts how the atoms share the space.", "Our own script averages the atoms' charges, and gives any maximum of the density on a bond between two like atoms of a non-metal or metalloid to those atoms.", "Electrons between the atoms, as in an electride, count as an atom's unless the density has a maximum there.", "The values leave out spin–orbit coupling."], "values": {"mean_charges_e": {"Nb": 0.69, "W": -0.11, "Mo": -0.06}, "charges_of_unlike_sites_e": {"Mo1": -0.18, "Mo2": -0.03, "Mo3": 0.05, "Mo4": -0.18, "Mo5": 0.03, "Mo6": -0.04}, "mean_basin_volumes_Å3": {"Nb": 14.3, "W": 16.8, "Mo": 15.8}}, "structure": {"cell": {"a": 7.766, "b": 4.48, "c": 9.511, "beta": 105.79}, "sites": [["Nb", "2e", 0.0502, 0.25, 0.3988], ["W", "2e", 0.2509, 0.25, 0.9987], ["W", "2e", 0.4505, 0.25, 0.6], ["W", "2e", 0.6487, 0.25, 0.2], ["Mo", "2e", 0.1531, 0.25, 0.7037], ["Mo", "2e", 0.3506, 0.25, 0.2973], ["Mo", "2e", 0.551, 0.25, 0.9011], ["Mo", "2e", 0.7454, 0.25, 0.5001], ["Mo", "2e", 0.8497, 0.25, 0.8028], ["Mo", "2e", 0.9496, 0.25, 0.0976]], "relaxed_in": "r²SCAN", "starting_structure": "a calculated one from the Alexandria database"}, "ground_state": {"method": "r²SCAN", "program": "our DFT code", "energy_above_hull_meV_per_atom": 6, "magnetic_order": "none"}, "run_times": {"this_property": ["Our DFT code, r²SCAN single point with Bader charges (20 atoms, 280 k-points): 96 s on 16 vCPUs (Intel Xeon)."]}}